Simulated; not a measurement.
{"formula": "VNi6Cu", "space_group": "P-6m2", "property": "Bader charges", "method": {"name": "r²SCAN, with Bader's analysis of the density", "program": "our DFT code", "known_error": "In our tests on over 100 crystals, our DFT code's and VASP's mean charges of an element differed by 0.01 e in the median, and by about 0.3 e at most, in perchlorates, where our DFT code's match a calculation with all the electrons."}, "notes": ["A Bader charge is not an oxidation state: in a salt it's usually smaller, and in an alloy it also counts how the atoms share the space.", "Our own script averages the atoms' charges, and gives any maximum of the density on a bond between two like atoms of a non-metal or metalloid to those atoms.", "Electrons between the atoms, as in an electride, count as an atom's unless the density has a maximum there."], "caution": "The crystal's structure or ground state is in some doubt; see the notes after the results.", "structure": {"cell": {"a": 4.987, "c": 4}, "sites": [["V", "1a", 0, 0, 0], ["Ni", "3j", 0.5004, 0.4996, 0], ["Ni", "3k", 0.8319, 0.1681, 0.5], ["Cu", "1d", "1/3", "2/3", 0.5]], "relaxed_in": "r²SCAN", "starting_structure": "a calculated one from the Alexandria database"}, "values": {"mean_charges_e": {"V": 1.13, "Ni": -0.2, "Cu": 0.1}, "mean_basin_volumes_Å3": {"V": 9.2, "Ni": 11.1, "Cu": 10.3}}, "ground_state": {"method": "r²SCAN", "program": "our DFT code", "energy_above_hull_meV_per_atom": 67, "magnetic_order": "antiferromagnetic", "kind_of_order_is_decided_in_this_method": false}, "notes_on_the_results": {"notes": ["The remaining notes are on the crystal's structure and ground state.", "The magnetic order is undecided, since the lowest states are too close to rank with confidence. DFT often gives a metal weak moments that the real one lacks, so this one's may not be real."]}, "run_times": {"this_property": ["Our DFT code, r²SCAN single point with Bader charges (16 atoms, 600 k-points, spin-polarised): 4.3 min on 16 vCPUs (Intel Xeon)."]}}